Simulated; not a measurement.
{"formula": "CaY2ZrAs4", "space_group": "P2/m", "property": "plasma frequency and Fermi velocity", "method": {"name": "r²SCAN", "program": "The DFT code and BoltzTraP2 26.3.1", "known_error": "In our tests on 28 metals, its plasma frequencies missed the measured ones by 13% in the median and were mostly too high, most of all in the magnets Fe and FeSn, at 1.7 and 2.6 times the measured."}, "notes": ["BoltzTraP2 interpolated the bands from 6168 irreducible k-points. The sums over the Fermi surface are at 300 K, without spin–orbit coupling. The plasma frequency is Drude's, unscreened. All electrons are taken to have one mean free path λ, which isn't calculated. Correlations that make electrons heavier are left out."], "structure": {"cell": {"a": 6.997, "b": 4.057, "c": 7.073, "beta": 109.06}, "sites": [["Ca", "1a", 0, 0, 0], ["Y", "1e", 0.5, 0.5, 0], ["Y", "1g", 0.5, 0, 0.5], ["Zr", "1f", 0, 0.5, 0.5], ["As", "2m", 0.2395, 0, 0.7374], ["As", "2n", 0.2464, 0.5, 0.2612]], "relaxed_in": "r²SCAN", "starting_structure": "a calculated one from the Alexandria database"}, "values": {"plasma_frequency_eV": 1.99, "rms_fermi_velocity_1e5_m_per_s": 5.4, "resistivity_times_mean_free_path_1e-16_ohm_m2": 70.2, "lowest_plasma_frequency_eV": 1.92, "highest_plasma_frequency_eV": 2.04, "resistivity_times_mean_free_path_along_best_axis_1e-16_ohm_m2": 67.3, "resistivity_times_mean_free_path_along_worst_axis_1e-16_ohm_m2": 74.5}, "ground_state": {"method": "r²SCAN", "program": "dft", "energy_above_hull_meV_per_atom": 47, "magnetic_order": "none"}, "notes_on_the_results": {"notes": ["The plasma frequency is 2.04 eV at 15° from a, 2.00 along b and 1.92 at 15° from the normal to the ab plane, with a root mean square of 1.99. On their own k-mesh, these sums have 0.12 states per eV and atom at the Fermi level.", "The resistivity times λ is 67.3 × 10⁻¹⁶ Ω m² at 12° from a, 69.2 along b and 74.5 at 12° from the normal to the ab plane, with a harmonic mean of 70.2."]}, "run_times": {"this_property": ["r²SCAN single point with band energies, 11 runs (8 atoms, 240 k-points): from 10 s (bands at 113 k-points) to 36 s (bands at 2,056 k-points) on 16 vCPUs (AMD EPYC), summing to 3.6 min.", "BoltzTraP2, band interpolation and Boltzmann transport, 4 runs (8 atoms, 5 bands): from 4 s (113 irreducible k-points) to 26 s (2,194 irreducible k-points) on 4 vCPUs (AMD EPYC), summing to 41 s.", "BoltzTraP2, band interpolation and Boltzmann transport (8 atoms, 5 bands, 6,168 irreducible k-points): 92 s on 32 vCPUs (AMD EPYC).", "Together these used 1.8 vCPU-hours."]}}